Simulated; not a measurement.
{"formula": "ZnTa4Te4Se4", "space_group": "F-43m", "property": "electric field gradients and quadrupole couplings", "method": {"name": "r²SCAN+rVV10", "program": "dft", "known_error": "In our tests on 74 crystals, 83 quadrupole couplings of various elements lay typically 10% from the measured ones, and within 25% four times in five, though small ones can be far off."}, "notes": ["The gradients are for atoms at rest. Vzz is the tensor's principal value of largest size. A coupling is the size of eQVzz/h, for the isotope's tabulated quadrupole moment Q (Stone, IAEA, INDC(NDS)-0833, 2021).", "Spin–orbit coupling is left out, which can move the gradients at and beside Ta and Te. In our tests it moved some heavy elements' by next to nothing, and Bi's in Bi₂Se₃ by over half.", "The remaining notes are on the crystal's structure and ground state.", "With spin–orbit coupling a gap in r²SCAN+rVV10 is usually too narrow, so it needn't be nearer the real one than the gap without."], "caution": "The crystal's structure or ground state is in some doubt; see the notes after the results.", "values": {"sites": {"Zn": {"Vzz_1e21_V_per_m2": 0.0}, "Ta": {"Vzz_1e21_V_per_m2": 1.56, "asymmetry": 0.0, "Vzz_axis": "along ⟨111⟩", "isotope": "181Ta", "quadrupole_coupling_size_MHz": 119, "highest_NQR_line_MHz": 25.6}, "Te": {"Vzz_1e21_V_per_m2": 5.06, "asymmetry": 0.0}, "Se": {"Vzz_1e21_V_per_m2": -0.7, "asymmetry": 0.0}}}, "structure": {"cell": {"a": 10.874}, "sites": [["Zn", "4a", 0, 0, 0], ["Ta", "16e", 0.4009, 0.4009, 0.4009], ["Te", "16e", 0.1352, 0.1352, 0.1352], ["Se", "16e", 0.6308, 0.6308, 0.6308]], "relaxed_in": "r²SCAN+rVV10", "starting_structure": "a guess, made by putting other elements into another crystal's structure, and relaxing or resizing it with learned potentials"}, "ground_state": {"method": "r²SCAN+rVV10", "program": "dft", "energy_above_hull_meV_per_atom": 0, "magnetic_order": "none"}, "notes_on_the_results": {"notes": ["Among the atoms of Ta, Vzz lies along 4 different directions.", "By Löwdin's projections, Ta's d orbitals hold 3.95 electrons, and dxy + dx²−y² − (dxz + dyz)/2 − dz² is +0.09, with z along the axis of Vzz. These counts move charge from anions to cations, so they compare only between sites with like neighbours, and to about 0.03 electron. A positive imbalance makes Vzz more positive, but uneven p orbitals, which aren't counted, often outweigh it.", "The remaining notes are on the crystal's structure and ground state.", "In r²SCAN+rVV10, a gap as narrow as this crystal's is often half the real one, or less."]}, "run_times": {"this_property": ["r²SCAN+rVV10 single point with electric field gradients (13 atoms, 5×5×5 k-mesh): 16 s on 4 vCPUs (AMD EPYC).", "r²SCAN+rVV10 single point (13 atoms, 5×5×5 k-mesh): 26 s on 4 vCPUs (AMD EPYC).", "Together these used 2.8 vCPU-minutes."]}}